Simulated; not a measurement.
{"formula": "BaAg2Al3", "space_group": "C2/m", "property": "electric field gradients and quadrupole couplings", "method": {"name": "r²SCAN", "program": "dft", "known_error": "In our tests on 74 crystals, 83 quadrupole couplings of various elements lay typically 10% from the measured ones, and within 25% four times in five, though small ones can be far off."}, "notes": ["The gradients are for atoms at rest. Vzz is the tensor's principal value of largest size. A coupling is the size of eQVzz/h, for the isotope's tabulated quadrupole moment Q (Stone, IAEA, INDC(NDS)-0833, 2021). A site's number counts its element's sites in the structure's order."], "caution": "Some of these results are doubtful; see the notes after them.", "structure": {"cell": {"a": 16.687, "b": 4.34, "c": 8.281, "beta": 113.93}, "sites": [["Ba", "4i", 0.1523, 0, 0.0695], ["Ag", "4i", 0.1813, 0, 0.637], ["Ag", "4i", 0.4799, 0, 0.8154], ["Al", "4i", 0.0287, 0, 0.3644], ["Al", "4i", 0.3174, 0, 0.5601], ["Al", "4i", 0.4113, 0, 0.348]], "relaxed_in": "r²SCAN", "starting_structure": "a calculated one from the Alexandria database"}, "values": {"sites": {"Ba": {"Vzz_1e21_V_per_m2": -4.46, "asymmetry": 0.43, "isotope": "137Ba", "quadrupole_coupling_size_MHz": 25.4, "highest_NQR_line_MHz": 13.1}, "Ag1": {"Vzz_1e21_V_per_m2": 3.23, "asymmetry": 0.78}, "Ag2": {"Vzz_1e21_V_per_m2": -2.85, "asymmetry": 0.31}, "Al1": {"Vzz_1e21_V_per_m2": 1.44, "asymmetry": 0.97, "Vzz_axis": "at 86° to its shortest bond (to Ag)", "isotope": "27Al", "quadrupole_coupling_size_MHz": 5.1, "highest_NQR_line_MHz": 1.36}, "Al2": {"Vzz_1e21_V_per_m2": -0.92, "asymmetry": 0.87, "Vzz_axis": "towards a neighbouring Al", "isotope": "27Al", "quadrupole_coupling_size_MHz": 3.27, "highest_NQR_line_MHz": 0.883}, "Al3": {"Vzz_1e21_V_per_m2": -1.71, "asymmetry": 0.88, "Vzz_axis": "towards a neighbouring Ag", "isotope": "27Al", "quadrupole_coupling_size_MHz": 6.07, "highest_NQR_line_MHz": 1.64}}}, "ground_state": {"method": "r²SCAN", "program": "dft", "energy_above_hull_meV_per_atom": 102, "magnetic_order": "none"}, "notes_on_the_results": {"notes": ["By Löwdin's projections, Al1's p orbital along the axis of Vzz holds 0.68 electrons, and the two across it 0.77 each on average; Al2's p orbital along the axis of Vzz holds 0.81 electrons, and the two across it 0.77 each on average; Al3's p orbital along the axis of Vzz holds 0.83 electrons, and the two across it 0.74 each on average. These counts move charge from anions to cations, so they compare only between sites with like neighbours, and to about 0.03 electron. In our tests an imbalance of under 0.2 electron followed the gradient poorly.", "At Ba, Ag1 and Ag2, a coarser mesh of k-points may change the gradient by up to a quarter, or by 0.04 × 10²¹ V/m² where it is small.", "Where the asymmetry is near 1, Vzz's sign and axis say little.", "The remaining notes are on the crystal's structure and ground state.", "Another structure of this formula, one from Alexandria in space group P6/mmm, lies 71 meV per atom below the crystal."]}, "run_times": {"this_property": ["r²SCAN single point with electric field gradients, 2 runs (12 atoms): 8 s (384 k-points) and 32 s (864 k-points) on 16 vCPUs.", "r²SCAN single point (12 atoms, 384 k-points): 27 s on 16 vCPUs (Intel Xeon).", "Together these used 18 vCPU-minutes."]}}